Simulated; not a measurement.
{"series": "The ions of Hf(NMe2)₂₋ₙ(OMe)ₙ, in the gas", "what_changes": "the number of NMe2 ligands that OMe replaces, n", "about": "These values are gathered from the members' own records, and the series may have further members that aren't given here. A pair of members is compared in the methods that have both. The methods disagree on it if two put it in opposite orders, each by more than any stated margin, and it's otherwise too close to tell if one is within that margin. Signs are counted likewise. A percentage is null where the mean size is within the margin. Agreement between methods doesn't show that they're right.", "quantities": [{"quantity": "the vertical ionisation energy, in eV", "methods_and_checks": ["Single points in PySCF, in a triple-zeta basis with diffuse functions (quadruple zeta for CCSD(T)), on ωB97X-D3(BJ) structures, with a shared spin–orbit shift and, unless the value is vertical, zero-point energy. A member may never have been made. The check that follows covers only the members that are marked as within it. On 24 measured vertical ionisation energies of transition metals' compounds (d⁰ and d¹⁰ halides and oxides, metallocenes and two carbonyls), ωB97M-V is off by a mean of 0.22 eV (2.3%), which passes the limit of 5% that was set beforehand, as do its trends."], "members": [{"member": "Hf(NMe2)2", "ωB97M-V": 6.07, "PBE0-D3(BJ)": 5.8, "r²SCAN-D4": 5.65, "B2GP-PLYP-D3(BJ)": 5.89, "CCSD(T)": 6.1}, {"member": "Hf(NMe2)(OMe)", "ωB97M-V": 6.36, "PBE0-D3(BJ)": 6.1, "r²SCAN-D4": 5.93, "B2GP-PLYP-D3(BJ)": 6.18, "CCSD(T)": 6.38}, {"member": "Hf(OMe)2", "ωB97M-V": 6.79, "PBE0-D3(BJ)": 6.52, "r²SCAN-D4": 6.34, "B2GP-PLYP-D3(BJ)": 6.6, "CCSD(T)": 6.77}], "agreement": {"margin": 0.05, "all methods": {"on_each_member's_sign": {"agree": 3, "disagree": 0}, "on_each_pair's_order": {"agree": 3, "disagree": 0}}, "PBE0-D3(BJ) against ωB97M-V": {"on_each_member's_sign": {"agree": 3, "disagree": 0}, "on_each_pair's_order": {"agree": 3, "disagree": 0}, "mean_difference": -0.267, "mean_absolute_difference_as_percent_of_the_mean_size": 4.2, "mean_absolute_difference_in_changes_between_members_as_percent_of_their_mean_size": 1.4}, "r²SCAN-D4 against ωB97M-V": {"on_each_member's_sign": {"agree": 3, "disagree": 0}, "on_each_pair's_order": {"agree": 3, "disagree": 0}, "mean_difference": -0.433, "mean_absolute_difference_as_percent_of_the_mean_size": 6.8, "mean_absolute_difference_in_changes_between_members_as_percent_of_their_mean_size": 4.2}, "B2GP-PLYP-D3(BJ) against ωB97M-V": {"on_each_member's_sign": {"agree": 3, "disagree": 0}, "on_each_pair's_order": {"agree": 3, "disagree": 0}, "mean_difference": -0.183, "mean_absolute_difference_as_percent_of_the_mean_size": 2.9, "mean_absolute_difference_in_changes_between_members_as_percent_of_their_mean_size": 1.4}, "CCSD(T) against ωB97M-V": {"on_each_member's_sign": {"agree": 3, "disagree": 0}, "on_each_pair's_order": {"agree": 3, "disagree": 0}, "mean_difference": 0.01, "mean_absolute_difference_as_percent_of_the_mean_size": 0.4, "mean_absolute_difference_in_changes_between_members_as_percent_of_their_mean_size": 6.9}}}, {"quantity": "the adiabatic ionisation energy, in eV", "methods_and_checks": ["Single points in PySCF, in a triple-zeta basis with diffuse functions (quadruple zeta for CCSD(T)), on ωB97X-D3(BJ) structures, with a shared spin–orbit shift and, unless the value is vertical, zero-point energy. A member may never have been made. Each ion has the lowest form that any start reached. Other isomers weren't searched for, and may lie lower. The check that follows covers only the members that are marked as within it. On 23 measured adiabatic ionisation energies of transition metals' compounds (small oxides, carbonyls, Cp compounds and three monofluorides), ωB97M-V is off by a mean of 0.22 eV (2.9%), which passes the limit of 5% that was set beforehand, as do its trends."], "members": [{"member": "Hf(NMe2)2", "ωB97M-V": 5.87, "PBE0-D3(BJ)": 5.61, "r²SCAN-D4": 5.44, "B2GP-PLYP-D3(BJ)": 5.72, "CCSD(T)": 5.95}, {"member": "Hf(NMe2)(OMe)", "ωB97M-V": 6.02, "PBE0-D3(BJ)": 5.74, "r²SCAN-D4": 5.49, "B2GP-PLYP-D3(BJ)": 5.85, "CCSD(T)": 6.07}, {"member": "Hf(OMe)2", "ωB97M-V": 6.32, "PBE0-D3(BJ)": 6.01, "r²SCAN-D4": 5.74, "B2GP-PLYP-D3(BJ)": 6.15, "CCSD(T)": 6.35}], "agreement": {"margin": 0.05, "all methods": {"on_each_member's_sign": {"agree": 3, "disagree": 0}, "on_each_pair's_order": {"agree": 2, "disagree": 0, "too_close_to_tell": 1}}, "PBE0-D3(BJ) against ωB97M-V": {"on_each_member's_sign": {"agree": 3, "disagree": 0}, "on_each_pair's_order": {"agree": 3, "disagree": 0}, "mean_difference": -0.283, "mean_absolute_difference_as_percent_of_the_mean_size": 4.7, "mean_absolute_difference_in_changes_between_members_as_percent_of_their_mean_size": 11.1}, "r²SCAN-D4 against ωB97M-V": {"on_each_member's_sign": {"agree": 3, "disagree": 0}, "on_each_pair's_order": {"agree": 2, "disagree": 0, "too_close_to_tell": 1}, "mean_difference": -0.513, "mean_absolute_difference_as_percent_of_the_mean_size": 8.5, "mean_absolute_difference_in_changes_between_members_as_percent_of_their_mean_size": 33.3}, "B2GP-PLYP-D3(BJ) against ωB97M-V": {"on_each_member's_sign": {"agree": 3, "disagree": 0}, "on_each_pair's_order": {"agree": 3, "disagree": 0}, "mean_difference": -0.163, "mean_absolute_difference_as_percent_of_the_mean_size": 2.7, "mean_absolute_difference_in_changes_between_members_as_percent_of_their_mean_size": 4.4}, "CCSD(T) against ωB97M-V": {"on_each_member's_sign": {"agree": 3, "disagree": 0}, "on_each_pair's_order": {"agree": 3, "disagree": 0}, "mean_difference": 0.0533, "mean_absolute_difference_as_percent_of_the_mean_size": 0.9, "mean_absolute_difference_in_changes_between_members_as_percent_of_their_mean_size": 11.1}}}, {"quantity": "the adiabatic electron affinity, in eV", "methods_and_checks": ["Single points in PySCF, in a triple-zeta basis with diffuse functions (quadruple zeta for CCSD(T)), on ωB97X-D3(BJ) structures, with a shared spin–orbit shift and, unless the value is vertical, zero-point energy. A member may never have been made. Each ion has the lowest form that any start reached. Other isomers weren't searched for, and may lie lower. The check that follows covers only the members that are marked as within it. On 36 measured adiabatic electron affinities of transition metals' compounds (mostly oxides and carbonyls, with only two halides), ωB97M-V is off by a mean of 0.20 eV (9.8%), which passes the limit of 12% that was set beforehand, as do its trends."], "members": [{"member": "Hf(NMe2)2", "note": "In ωB97M-V the anion lies above the neutral and a free electron, so it's at best metastable. Hf(NMe2)2⁻ holds its electron so weakly that more diffuse functions might bind it markedly more.", "ωB97M-V": -0.09, "PBE0-D3(BJ)": 0.09, "r²SCAN-D4": 0.25, "B2GP-PLYP-D3(BJ)": -0.06, "CCSD(T)": -0.06}, {"member": "Hf(NMe2)(OMe)", "note": "Hf(NMe2)(OMe)⁻ holds its electron so weakly that more diffuse functions might bind it markedly more.", "ωB97M-V": 0.03, "PBE0-D3(BJ)": 0.19, "r²SCAN-D4": 0.38, "B2GP-PLYP-D3(BJ)": 0.03, "CCSD(T)": 0.05}, {"member": "Hf(OMe)2", "ωB97M-V": 0.1, "PBE0-D3(BJ)": 0.26, "r²SCAN-D4": 0.49, "B2GP-PLYP-D3(BJ)": 0.1, "CCSD(T)": 0.12}], "agreement": {"margin": 0.05, "all methods": {"on_each_member's_sign": {"agree": 1, "disagree": 1, "too_close_to_tell": 1}, "on_each_pair's_order": {"agree": 3, "disagree": 0}}, "PBE0-D3(BJ) against ωB97M-V": {"on_each_member's_sign": {"agree": 1, "disagree": 1, "too_close_to_tell": 1}, "on_each_pair's_order": {"agree": 3, "disagree": 0}, "mean_difference": 0.167, "mean_absolute_difference_as_percent_of_the_mean_size": 227.3, "mean_absolute_difference_in_changes_between_members_as_percent_of_their_mean_size": 10.5}, "r²SCAN-D4 against ωB97M-V": {"on_each_member's_sign": {"agree": 1, "disagree": 1, "too_close_to_tell": 1}, "on_each_pair's_order": {"agree": 3, "disagree": 0}, "mean_difference": 0.36, "mean_absolute_difference_as_percent_of_the_mean_size": 490.9, "mean_absolute_difference_in_changes_between_members_as_percent_of_their_mean_size": 26.3}, "B2GP-PLYP-D3(BJ) against ωB97M-V": {"on_each_member's_sign": {"agree": 2, "disagree": 0, "too_close_to_tell": 1}, "on_each_pair's_order": {"agree": 3, "disagree": 0}, "mean_difference": 0.01, "mean_absolute_difference_as_percent_of_the_mean_size": 13.6, "mean_absolute_difference_in_changes_between_members_as_percent_of_their_mean_size": 15.8}, "CCSD(T) against ωB97M-V": {"on_each_member's_sign": {"agree": 2, "disagree": 0, "too_close_to_tell": 1}, "on_each_pair's_order": {"agree": 3, "disagree": 0}, "mean_difference": 0.0233, "mean_absolute_difference_as_percent_of_the_mean_size": 31.8, "mean_absolute_difference_in_changes_between_members_as_percent_of_their_mean_size": 5.3}}}, {"quantity": "the peak of the total cross section for ionisation by electrons, in Å²", "methods_and_checks": ["The binary-encounter-Bethe (BEB) model, on PySCF's Hartree–Fock orbitals with its threshold moved to DFT's ionisation energy, or on G₀W₀'s levels from ωB97X-D3(BJ). Both have core potentials beyond Ne. On 1 measured peak cross section of a transition metal's compound, BEB on Hartree–Fock's levels is off by 0.30 Å² (2.0%), but that is too few to judge."], "members": [{"member": "Hf(NMe2)2", "BEB on Hartree–Fock's levels": 21.1, "BEB on G₀W₀'s levels": 24.0}, {"member": "Hf(NMe2)(OMe)", "BEB on Hartree–Fock's levels": 17.3, "BEB on G₀W₀'s levels": 19.7}, {"member": "Hf(OMe)2", "BEB on Hartree–Fock's levels": 13.6, "BEB on G₀W₀'s levels": 15.5}], "agreement": {"BEB on G₀W₀'s levels against BEB on Hartree–Fock's levels": {"on_each_member's_sign": {"agree": 3, "disagree": 0}, "on_each_pair's_order": {"agree": 3, "disagree": 0}, "mean_difference": 2.4, "mean_absolute_difference_as_percent_of_the_mean_size": 13.8, "mean_absolute_difference_in_changes_between_members_as_percent_of_their_mean_size": 13.3}}}, {"quantity": "the mean static electronic polarisability, in Å³", "methods_and_checks": ["ωB97M-V without its VV10 term, in PySCF, with all electrons in x2c-TZVPPall and diffuse functions. The polarisability is the electronic part alone, from the dipole in small static fields. The check that follows covers only the members that are marked as within it. On 16 measured polarisabilities (of hydrides, halides, three metallocenes and OsO4), ωB97M-V is off by a mean of 0.31 Å³ (3.6%), which passes the limit of 6% that was set beforehand, as do its trends."], "members": [{"member": "Hf(NMe2)2", "ωB97M-V": 22.2}, {"member": "Hf(NMe2)(OMe)", "ωB97M-V": 19.4}, {"member": "Hf(OMe)2", "ωB97M-V": 16.3}]}]}